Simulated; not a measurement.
{"material": "amorphous Si₀.₈Ta₀.₂O₂.₁ on InGaAs₂", "family": "amorphous insulators on silicon, germanium and other cubic channels", "design": {"channel": "InGaAs2", "host": "Si", "guest": "Ta", "share": 0.2, "nitrogen": 0}, "what": "one cell of amorphous Si₀.₈Ta₀.₂O₂.₁", "formula": "Ta8O84Si32", "method": "Quenched from the melt with the learned potential PET-MAD, which also gave the vibrations, and relaxed with its cell in r²SCAN (our DFT code). The gap with vibrations is from one snapshot, so its difference from the gap at rest is noisy. A gap is at Γ. It passes over one filled level for every 20 anions, and up to as many empty ones that are spread over fewer than ten atoms. The optical permittivity is from r²SCAN in VASP.", "check_against_measurements": {"summary": "This method failed its check, against internal photoemission from one group on 12 channels and photoemission from seven groups on silicon. Between channels, a change in the insulator's conduction edge over the channel's valence edge was 0.68 eV off (root mean square), where 0.5 was allowed and predicting no change gives 0.70. A change of insulator was 0.69 eV off for electrons, against 0.64, and 0.87 for holes, against 0.92. Without silica, both were about twice as far off as predicting no change. Against internal photoemission, the conduction edges of insulators other than silica lay 0.5 eV too low on silicon, on average, and 0.5 eV too high on germanium. Barriers for holes were 0.7 eV too high on average, and Al₂O₃'s and HfO₂'s on silicon 0.9 to 2.3 eV too high. Nine of the alloy channels weren't compared, SiGe among them. The channel's gap, which the barrier for electrons subtracts, is unchecked, as are the density, the permittivity and the bonds.", "properties": {}}, "caveats": ["By our own rule, a cell is partly crystallised if its cations' strongest Bragg peak is over half a perfect crystal's. Glassy ones have 0.15 to 0.4 of it, and some lie between.", "The hybrid's gaps of these glasses can miss those of real films by about 2 eV either way. Silica's is 9.9 eV against a measured 8.9 (Afanas'ev and Stesmans, 2000)."], "quench_ps": 13.8, "partly_crystallised": false, "density_g_cm3": 3.354, "optical_permittivity_zz": 2.531, "gap_ev": {"r2scan": 4.917, "hse06": 6.075, "dielectric_dependent_pbe0": 8.295, "dielectric_dependent_pbe0_with_vibrations": 7.857}, "cations": {"Si": {"anions_around": 4.0, "median_bond_angstrom": 1.623}, "Ta": {"anions_around": 5.375, "median_bond_angstrom": 1.935}}, "largest_force_left_ev_angstrom": 0.023, "structure_from_learned_potential": {"lattice_angstrom": [[12.322, 0.0, 0.0], [0.0, 12.322, 0.0], [0.0, 0.0, 12.322]], "sites_fractional": [["O", 0.3774, 0.9141, 0.2502], ["O", 0.2015, 0.2639, 0.5776], ["O", 0.9417, 0.658, 0.4512], ["Ta", 0.262, 0.6889, 0.6131], ["O", 0.2254, 0.7019, 0.8218], ["Si", 0.9267, 0.9666, 0.3487], ["Si", 0.8334, 0.5912, 0.4842], ["O", 0.7663, 0.7134, 0.9717], ["O", 0.1924, 0.7668, 0.014], ["O", 0.4124, 0.0211, 0.682], ["Si", 0.1558, 0.0471, 0.3607], ["Si", 0.6071, 0.4955, 0.791], ["O", 0.5631, 0.3993, 0.309], ["Ta", 0.889, 0.6941, 0.3019], ["O", 0.8703, 0.2562, 0.5446], ["O", 0.9364, 0.0819, 0.09], ["Si", 0.5327, 0.8389, 0.4058], ["O", 0.4027, 0.6578, 0.6689], ["Si", 0.0633, 0.5427, 0.1857], ["O", 0.0288, 0.3427, 0.0003], ["O", 0.4358, 0.763, 0.1053], ["Si", 0.7525, 0.7952, 0.0798], ["Si", 0.6777, 0.3821, 0.9798], ["O", 0.1004, 0.9534, 0.0303], ["Si", 0.424, 0.1449, 0.7332], ["Si", 0.3994, 0.6494, 0.1485], ["Si", 0.8287, 0.0249, 0.1375], ["O", 0.8965, 0.5395, 0.9462], ["O", 0.3531, 0.1039, 0.4702], ["O", 0.0201, 0.266, 0.2022], ["O", 0.2044, 0.0484, 0.6335], ["O", 0.2055, 0.9527, 0.4387], ["Si", 0.8049, 0.2011, 0.6434], ["O", 0.6097, 0.7503, 0.6827], ["O", 0.0734, 0.8454, 0.8513], ["O", 0.0864, 0.1779, 0.74], ["O", 0.7923, 0.8641, 0.6198], ["Si", 0.1458, 0.2734, 0.4591], ["O", 0.2069, 0.3227, 0.1353], ["O", 0.6339, 0.8431, 0.0832], ["O", 0.1789, 0.5516, 0.6579], ["O", 0.7982, 0.7195, 0.1778], ["Si", 0.1612, 0.8751, 0.9471], ["Si", 0.7687, 0.5871, 0.9408], ["Si", 0.2381, 0.3826, 0.2497], ["Si", 0.3614, 0.651, 0.3794], ["O", 0.1592, 0.4886, 0.2554], ["Ta", 0.3147, 0.9807, 0.5493], ["O", 0.3196, 0.6633, 0.2546], ["O", 0.7956, 0.3416, 0.9211], ["O", 0.175, 0.5031, 0.869], ["O", 0.6724, 0.2287, 0.2861], ["O", 0.5832, 0.4379, 0.6732], ["O", 0.0468, 0.9965, 0.3059], ["O", 0.1307, 0.7703, 0.6486], ["Si", 0.0345, 0.0631, 0.0083], ["O", 0.8278, 0.9061, 0.0798], ["Si", 0.914, 0.3584, 0.4758], ["Si", 0.4634, 0.4755, 0.2802], ["Ta", 0.9336, 0.4021, 0.9013], ["O", 0.0299, 0.6384, 0.7852], ["O", 0.0211, 0.6551, 0.2361], ["O", 0.6356, 0.8202, 0.4859], ["O", 0.7029, 0.2724, 0.6765], ["O", 0.1054, 0.5675, 0.0634], ["O", 0.2649, 0.9367, 0.8895], ["Si", 0.9174, 0.3455, 0.2264], ["O", 0.6359, 0.2974, 0.0701], ["O", 0.9052, 0.8386, 0.3334], ["O", 0.7693, 0.0789, 0.61], ["O", 0.7582, 0.6563, 0.5701], ["O", 0.5972, 0.2998, 0.4915], ["O", 0.4645, 0.9494, 0.4379], ["Ta", 0.4029, 0.0576, 0.32], ["O", 0.0072, 0.4297, 0.7682], ["O", 0.2229, 0.3204, 0.3638], ["O", 0.7784, 0.597, 0.3621], ["Si", 0.1065, 0.7459, 0.7736], ["Si", 0.0959, 0.2705, 0.0945], ["O", 0.3361, 0.5883, 0.045], ["O", 0.9872, 0.065, 0.8866], ["Si", 0.6994, 0.7732, 0.5894], ["O", 0.53, 0.5997, 0.8138], ["O", 0.471, 0.2027, 0.3389], ["O", 0.4944, 0.5666, 0.1892], ["O", 0.3036, 0.1971, 0.7483], ["O", 0.5131, 0.0498, 0.2044], ["Si", 0.5005, 0.7079, 0.7428], ["Si", 0.199, 0.1734, 0.6727], ["O", 0.0446, 0.3567, 0.476], ["Ta", 0.4154, 0.952, 0.8672], ["Si", 0.1019, 0.5271, 0.7601], ["Si", 0.98, 0.1052, 0.7635], ["Si", 0.5733, 0.2782, 0.3602], ["O", 0.1074, 0.1528, 0.4252], ["O", 0.3233, 0.8305, 0.59], ["O", 0.8784, 0.3456, 0.3501], ["O", 0.5914, 0.3991, 0.8817], ["Si", 0.5903, 0.3129, 0.623], ["O", 0.8393, 0.0232, 0.2689], ["O", 0.4968, 0.2338, 0.6711], ["Si", 0.7089, 0.2304, 0.1603], ["O", 0.2615, 0.6539, 0.4658], ["O", 0.3634, 0.4075, 0.2303], ["O", 0.9057, 0.9889, 0.4757], ["O", 0.5824, 0.8464, 0.2857], ["O", 0.9513, 0.0039, 0.6835], ["Si", 0.8541, 0.9781, 0.5957], ["O", 0.2529, 0.0868, 0.2791], ["O", 0.9553, 0.4657, 0.1865], ["O", 0.4192, 0.5331, 0.3902], ["O", 0.4609, 0.9489, 0.0039], ["Ta", 0.503, 0.899, 0.1593], ["O", 0.8598, 0.4684, 0.525], ["O", 0.7287, 0.5494, 0.8184], ["Ta", 0.2124, 0.6197, 0.9667], ["O", 0.4617, 0.8141, 0.8129], ["O", 0.82, 0.3027, 0.1525], ["O", 0.4508, 0.7376, 0.4162], ["O", 0.7298, 0.1087, 0.1138], ["O", 0.1197, 0.1602, 0.0315], ["O", 0.7051, 0.505, 0.0239], ["O", 0.465, 0.1013, 0.8518], ["O", 0.8817, 0.1939, 0.7514]]}, "structure_after_r2scan": {"lattice_angstrom": [[12.476, -0.302, -0.018], [-0.302, 12.13, -0.107], [-0.018, -0.107, 12.082]], "sites_fractional": [["O", 0.3919, 0.8966, 0.249], ["O", 0.2108, 0.2728, 0.5761], ["O", 0.947, 0.6559, 0.4486], ["Ta", 0.2624, 0.6768, 0.6138], ["O", 0.2242, 0.6975, 0.8136], ["Si", 0.9183, 0.9683, 0.3507], ["Si", 0.8389, 0.5891, 0.4881], ["O", 0.7837, 0.7056, 0.9659], ["O", 0.1863, 0.7623, 0.0124], ["O", 0.3892, 0.023, 0.6997], ["Si", 0.1506, 0.0385, 0.3656], ["Si", 0.6001, 0.4964, 0.7922], ["O", 0.557, 0.3929, 0.2978], ["Ta", 0.8856, 0.6918, 0.3001], ["O", 0.8719, 0.2544, 0.5562], ["O", 0.9377, 0.0847, 0.0894], ["Si", 0.5602, 0.8462, 0.3967], ["O", 0.4021, 0.6518, 0.6665], ["Si", 0.0599, 0.5552, 0.19], ["O", 0.0138, 0.3294, 0.99], ["O", 0.4363, 0.7581, 0.0847], ["Si", 0.7559, 0.7872, 0.073], ["Si", 0.6678, 0.3762, 0.9779], ["O", 0.098, 0.9524, 0.0325], ["Si", 0.4192, 0.1519, 0.7423], ["Si", 0.4032, 0.6447, 0.1387], ["Si", 0.8288, 0.0251, 0.1347], ["O", 0.8944, 0.5177, 0.9325], ["O", 0.3598, 0.0544, 0.4817], ["O", 0.0138, 0.2755, 0.2022], ["O", 0.1874, 0.0627, 0.6537], ["O", 0.1724, 0.9457, 0.4586], ["Si", 0.8024, 0.2081, 0.6576], ["O", 0.609, 0.7496, 0.6724], ["O", 0.0804, 0.8461, 0.8448], ["O", 0.0881, 0.2105, 0.7474], ["O", 0.7979, 0.8682, 0.63], ["Si", 0.1448, 0.2775, 0.4601], ["O", 0.1937, 0.3501, 0.1287], ["O", 0.638, 0.8295, 0.0648], ["O", 0.169, 0.5427, 0.6494], ["O", 0.7939, 0.7134, 0.1758], ["Si", 0.1615, 0.8748, 0.9496], ["Si", 0.7761, 0.5762, 0.9362], ["Si", 0.2294, 0.4021, 0.25], ["Si", 0.3825, 0.6605, 0.3811], ["O", 0.1556, 0.509, 0.2635], ["Ta", 0.2784, 0.9696, 0.5716], ["O", 0.3384, 0.6653, 0.2545], ["O", 0.7756, 0.3291, 0.9146], ["O", 0.163, 0.4953, 0.8622], ["O", 0.6652, 0.2227, 0.2844], ["O", 0.577, 0.4382, 0.6709], ["O", 0.0388, 0.9933, 0.3055], ["O", 0.1326, 0.7641, 0.6395], ["Si", 0.0389, 0.0645, 0.0134], ["O", 0.8294, 0.9035, 0.0774], ["Si", 0.9161, 0.3572, 0.484], ["Si", 0.4694, 0.4801, 0.2743], ["Ta", 0.9186, 0.3752, 0.8836], ["O", 0.0272, 0.6342, 0.7818], ["O", 0.0202, 0.6733, 0.2304], ["O", 0.661, 0.8162, 0.4742], ["O", 0.7022, 0.2802, 0.6821], ["O", 0.0969, 0.5631, 0.0619], ["O", 0.2706, 0.9368, 0.9015], ["Si", 0.9119, 0.3493, 0.2306], ["O", 0.6282, 0.2887, 0.0697], ["O", 0.8889, 0.8376, 0.3439], ["O", 0.766, 0.081, 0.6321], ["O", 0.7683, 0.6568, 0.5764], ["O", 0.6013, 0.3021, 0.4885], ["O", 0.5244, 0.9709, 0.4147], ["Ta", 0.4166, 0.039, 0.3215], ["O", 0.9928, 0.4223, 0.7524], ["O", 0.2128, 0.3302, 0.3596], ["O", 0.7795, 0.5888, 0.3659], ["Si", 0.1079, 0.7426, 0.767], ["Si", 0.0876, 0.2798, 0.0918], ["O", 0.3252, 0.5795, 0.0431], ["O", 0.9985, 0.0728, 0.8872], ["Si", 0.7083, 0.7722, 0.5883], ["O", 0.5302, 0.6038, 0.8147], ["O", 0.4642, 0.1957, 0.3467], ["O", 0.4984, 0.5633, 0.1721], ["O", 0.3076, 0.2157, 0.7559], ["O", 0.5197, 0.0432, 0.1969], ["Si", 0.5019, 0.7088, 0.7387], ["Si", 0.2002, 0.1932, 0.6819], ["O", 0.0449, 0.3551, 0.485], ["Ta", 0.417, 0.9556, 0.8644], ["Si", 0.0895, 0.5194, 0.7529], ["Si", 0.9869, 0.125, 0.7685], ["Si", 0.5695, 0.2752, 0.3573], ["O", 0.1112, 0.1519, 0.426], ["O", 0.322, 0.8275, 0.6005], ["O", 0.8772, 0.3394, 0.3574], ["O", 0.578, 0.3995, 0.884], ["Si", 0.5908, 0.3125, 0.622], ["O", 0.8356, 0.0246, 0.2686], ["O", 0.4978, 0.2265, 0.6656], ["Si", 0.7043, 0.2258, 0.1573], ["O", 0.279, 0.646, 0.4634], ["O", 0.3554, 0.4223, 0.2373], ["O", 0.8952, 0.0031, 0.4775], ["O", 0.5953, 0.8304, 0.2692], ["O", 0.9546, 0.0269, 0.6818], ["Si", 0.8525, 0.988, 0.6021], ["O", 0.2582, 0.0604, 0.2934], ["O", 0.9499, 0.476, 0.2006], ["O", 0.451, 0.5503, 0.3876], ["O", 0.4784, 0.9514, 0.9976], ["Ta", 0.5151, 0.8906, 0.1473], ["O", 0.8652, 0.468, 0.5337], ["O", 0.7244, 0.5447, 0.8138], ["Ta", 0.205, 0.6135, 0.9638], ["O", 0.4631, 0.8185, 0.8045], ["O", 0.814, 0.3056, 0.1537], ["O", 0.4589, 0.7615, 0.4252], ["O", 0.7315, 0.1047, 0.1076], ["O", 0.1249, 0.1643, 0.0439], ["O", 0.7081, 0.4994, 0.0242], ["O", 0.4668, 0.1127, 0.8594], ["O", 0.8858, 0.2136, 0.769]]}, "run_times": ["r²SCAN and HSE06 on the channel's crystal in our DFT code (8 atoms): 279 s on 16 vCPUs (AMD EPYC).", "melt, quench and vibrations of the glass with PET-MAD, 6 runs (124 atoms): 1,035 to 2,204 s each on 4 vCPUs (AMD EPYC, Intel Xeon).", "r²SCAN relaxation of the glass in our DFT code, 6 runs (124 atoms): 179 to 843 s each on 16 vCPUs (AMD EPYC).", "levels of the glass in our DFT code, once with HSE06 and twice with dielectric-dependent PBE0, 6 runs (124 atoms): 319 to 1,192 s each on 16 vCPUs (AMD EPYC, Intel Xeon).", "melt and quench of the insulator on the channel with PET-MAD, 10 runs (255 atoms): 562 to 2,476 s each on 16 vCPUs (AMD EPYC, Intel Xeon).", "r²SCAN relaxation of the stack in our DFT code, 10 runs (255 atoms): 266 to 487 s each on 16 vCPUs (AMD EPYC, Intel Xeon)."]}